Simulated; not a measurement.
{"formula": "VB2", "space_group": "P6/mmm", "property": "relaxed structure and ground state", "method": {"name": "RPBE", "program": "dft", "in_general": "The crystal is relaxed with density functional theory in a plane-wave PAW code, using RPBE, a GGA functional, with spin. DFT starts from a learned potential's guess (PET-MAD or PET-OMat) where that lies near the starting structure, and from the starting structure too where the guess goes far. A few collinear magnetic orders are tried wherever a moment survives, and the relaxation keeps the starting symmetry unless such an order lowers it. All this is at 0 K, for perfectly ordered crystals, without zero-point energy, spin–orbit coupling, a Hubbard U or long-range dispersion forces."}, "values": {"volume_Å3_per_atom": 7.98, "density_g_per_cm3": 5.03, "formation_energy_eV_per_atom": -0.724, "band_gap_eV": 0.0, "magnetic_order": "none"}, "structure": {"cell": {"a": 3.012, "c": 3.047}, "sites": [["V", "1a", 0, 0, 0], ["B", "2d", "1/3", "2/3", 0.5]], "relaxed_in": "RPBE", "starting_structure": "a measured one from the Crystallography Open Database", "before_relaxation": {"space_group": "P6/mmm", "cell": {"a": 2.998, "c": 3.056}, "sites": [["V", "1a", 0, 0, 0], ["B", "2d", "1/3", "2/3", 0.5]]}}, "measured": ["Measured at 295 K: a = 2.998 Å and c = 3.056 Å (Terlan et al., Acta Crystallographica B, 2015; COD 2107290). The relaxed volume is 0.6% larger."], "notes_on_the_results": {"notes": ["Relaxed VB₂: space group P6/mmm, 3 atoms in the primitive cell, 7.98 Å³ per atom, 5.03 g/cm³", "Neighbours: V has 12 B at 2.31 Å and 8 V (6 at 3.01 and 2 at 3.05 Å). B has 3 B at 1.74 Å and 6 V at 2.31 Å.", "Formation energy: −0.724 eV per atom, from bcc V (space group Im-3m) and α-rhombohedral B (space group R-3m).", "Magnetism: no moments. No lower state came from starting with parallel or opposed spins.", "Band gap (RPBE): none, so it is a metal. The density of states at the Fermi level, averaged over about 0.1 eV, is 0.43 per eV per atom."]}, "run_times": {"this_calculation": ["RPBE single point, 8 runs: from 1 s (3 atoms, 8×8×8 k-mesh, spin-polarised) to 7 s (3 atoms, 12×12×12 k-mesh, spin-polarised, light settings) on 4 vCPUs (AMD EPYC), summing to 26 s.", "RPBE relaxation, 2 runs (3 atoms): 3 s (1,764 k-points, 5 steps) and 14 s (22×22×22 k-mesh, 4 steps) on 4 vCPUs (AMD EPYC).", "RPBE single point with band energies (3 atoms, 13×13×13 k-mesh, bands at 632 k-points): 2 s on 4 vCPUs (AMD EPYC).", "Together these used 3.0 vCPU-minutes."]}}